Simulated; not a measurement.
{"formula": "Ba6PtAu2In", "space_group": "R3", "property": "Bader charges", "method": {"name": "r²SCAN, with Bader's analysis of the density", "program": "our DFT code", "known_error": "In our tests on over 100 crystals, our DFT code's and VASP's mean charges of an element differed by 0.01 e in the median, and by about 0.3 e at most, in perchlorates, where our DFT code's match a calculation with all the electrons."}, "notes": ["Sites are numbered by element in the order of the structure's list, and are given only where an element's atoms differ by 0.05 e or more.", "A Bader charge is not an oxidation state: in a salt it's usually smaller, and in an alloy it also counts how the atoms share the space.", "Our own script averages the atoms' charges, and gives any maximum of the density on a bond between two like atoms of a non-metal or metalloid to those atoms.", "Electrons between the atoms, as in an electride, count as an atom's unless the density has a maximum there.", "The values leave out spin–orbit coupling."], "structure": {"cell": {"a": 8.285, "c": 22.75}, "sites": [["Ba", "9b", 0.0016, 0.322, 0], ["Ba", "9b", 0.0154, 0.6321, 0.5062], ["Pt", "3a", 0, 0, 0.9246], ["Au", "3a", 0, 0, 0.257], ["Au", "3a", 0, 0, 0.7428], ["In", "3a", 0, 0, 0.4332]], "relaxed_in": "r²SCAN", "starting_structure": "a calculated one from the Alexandria database"}, "values": {"mean_charges_e": {"Ba": 1.09, "Pt": -1.9, "Au": -1.46, "In": -1.73}, "charges_of_unlike_sites_e": {"Au1": -1.52, "Au2": -1.4}, "mean_basin_volumes_Å3": {"Ba": 38.7, "Pt": 49.4, "Au": 48.6, "In": 72.2}}, "ground_state": {"method": "r²SCAN", "program": "our DFT code", "energy_above_hull_meV_per_atom": 74, "magnetic_order": "none"}, "run_times": {"this_property": ["Our DFT code, r²SCAN single point with Bader charges (10 atoms, 6×6×6 k-mesh): 24 s on 16 vCPUs (AMD EPYC)."]}}